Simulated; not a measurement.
{"formula": "Ni2IrPd", "space_group": "R-3m", "property": "optical response and colour of a metal", "method": {"name": "r²SCAN", "program": "dft", "known_error": "In our tests on 21 metals, its reflectance near 633 nm missed the measured one by 4 percentage points in the median, but by 19 to 28 in copper, TiN and AuAl₂, and in an earlier test by 38 in VN."}, "notes": ["The spectrum is that of independent particles, without local fields or spin–orbit coupling. The free electrons' damping isn't calculated, but taken as 0.1 eV. The transitions between bands are smeared by 0.1 eV, and their lifetimes, which would smooth peaks and dips, are left out.", "A reflectance is a flat surface's at normal incidence, and the colour is that of its mirror reflection in daylight. They and ε are means over polarisations. The film is free-standing and has that mean ε, and the sunlight is AM1.5G. The sphere is far smaller than the wavelength, and a value for a range is a mean over photon energy. The dip is the lowest clear local minimum from 390 to 750 nm, and its place is only rough.", "These are the figures of the magnetic order that is given, and can change much with that order. The plasma energy and colour can be far off if the moments are false.", "The lowest plasmon is taken as the first energy at which ε₁ rises through zero with an ε₂ under 2, or under 5 if that zero is sharp.", "The remaining notes are on the crystal's structure and ground state.", "r²SCAN can give a metal moments that are too large, or that the real one lacks, and can choose the wrong order."], "structure": {"cell": {"a": 2.67, "c": 25.027}, "sites": [["Ni", "6c", 0, 0, 0.2512], ["Ir", "3a", 0, 0, 0], ["Pd", "3b", 0, 0, 0.5]], "relaxed_in": "r²SCAN", "starting_structure": "a calculated one from the Alexandria database"}, "values": {"unscreened_plasma_energy_of_free_electrons_eV": 5.6, "least_unscreened_plasma_energy_over_polarisations_eV": 4.33, "polarisation_of_plasmon_and_onset": "across c", "lowest_plasmon_eV": null, "interband_onset_eV": null, "reflectance_percent": {"450 nm": 65, "550 nm": 73, "633 nm": 73, "650 nm": 74}, "permittivity_at_633_nm": {"ε1": -19, "ε2": 25}, "dip_in_reflectance": {"wavelength_nm": 460, "reflectance_percent": 64}, "interband_ε2": {"0.5 eV": 145, "0.75 eV": 106, "1 eV": 68, "1.25 eV": 42, "1.5 eV": 36, "2 eV": 24, "3 eV": 13, "5 eV": 5.4}, "plasmonic_quality_−ε1/ε2_at_633_nm": 0.77, "colour_CIELAB": {"L*": 88, "a*": 0, "b*": 5, "C*": 5}, "sunlight_absorbed_by_an_opaque_piece_percent": 24, "daylight_through_a_10_nm_film_percent": 18, "width_of_hyperbolic_range_eV": 0.0, "absorption_of_a_small_sphere_in_water_um2_per_um3": {"400 to 700 nm": 11, "700 to 1350 nm": 2.4}, "mean_interband_ε2_from_800_to_2500_nm": 75}, "ground_state": {"method": "r²SCAN", "program": "dft", "energy_above_hull_meV_per_atom": 56, "magnetic_order": "antiferromagnetic"}, "notes_on_the_results": {"notes": ["The free electrons' plasma energy is 5.60 eV (6.1 across c and 4.3 along c). The plasmon is given for light polarised across c, where the crystal conducts best. That polarisation's ε₁ first rises through zero at 8.85 eV, but with an ε₂ of 2.9 that is too damped to count as a plasmon. With such a loss a zero counts only if its width is under a fifth of its energy, and this one's width is 3.24 eV. That polarisation has no plasmon up to 24 eV.", "For light polarised across c, the ε₂ of the transitions between bands is already over 1 at 0.3 eV, the lowest energy that is looked at, so no onset is given.", "At 633 nm, depending on the polarisation, it reflects 72% across c and 76% along c, a contrast of 5 points by the unrounded values.", "The absorption of a small sphere of it in water has no strong, clear peak between 0.5 and 5 eV, but rises to 99 μm² per μm³ by 5 eV. The sphere's plasmon needs ε₁ near −3.5 and a small ε₂.", "From 7.77 eV to 8 eV, the highest that is looked at, ε₁ is negative for one polarisation and positive for another. But to count as hyperbolic it has to be larger in size than ε₂ in both, and no such range is 0.05 eV wide. Within that stretch it comes nearest at 7.88 eV, where ε is −0.32 + 3.7i across c and 0.08 + 3.0i along c."]}, "run_times": {"this_property": ["r²SCAN single point with independent-particle optics (8 atoms, 2,700 k-points, 150 bands, k·p interpolation between the k-points, spin-polarised): 1.7 min on 16 vCPUs (AMD EPYC)."]}}